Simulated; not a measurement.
{"formula": "Mn2SiS4", "space_group": "Pnma", "property": "dielectric response", "method": {"name": "r²SCAN finite displacements for the vibrations and the Born charges, by forces and Berry phases, and HSE06 perturbation theory for the electronic permittivity, at 0 K, in its magnetic order", "program": "dft", "known_error": "In our tests of this method on magnetic insulators in which HSE06 gave a value, most of them with a U, the electronic permittivity was typically 5% from the measured one (12 crystals, whose mean errors reached 10%), and the static one typically 7% (15, many measured at room temperature, whose mean errors reached 21%)."}, "notes": ["The indices and the reflectance, at normal incidence, hold well below the gap and above the vibrations, and the polarisability is by Clausius and Mossotti's relation. A single permittivity is a mean over directions, and the single index and the reflectance follow from the mean electronic permittivity. The principal indices are listed lowest first, and the birefringence is their spread.", "Tensors have x along a and y in the plane of a and b, and a Born tensor is that of the atom at its site's listed position, with a row for each direction of the field. An element's sites are numbered in the structure's order.", "The listed frequencies are harmonic, at Γ and transverse, with each degenerate set given once. Stability away from Γ wasn't calculated.", "The remaining notes are on the crystal's structure and ground state.", "r²SCAN can choose the wrong magnetic order, or give one to a crystal that really has none."], "caution": "Some of these results are doubtful; see the notes after them.", "structure": {"cell": {"a": 12.618, "b": 7.379, "c": 5.921}, "sites": [["Mn", "4a", 0, 0, 0], ["Mn", "4c", 0.2293, 0.25, 0.4904], ["Si", "4c", 0.4102, 0.25, 0.9074], ["S", "4c", 0.0663, 0.25, 0.7373], ["S", "4c", 0.4075, 0.25, 0.2629], ["S", "8d", 0.1669, 0.5225, 0.2538]], "relaxed_in": "r²SCAN", "starting_structure": "a measured one from the Crystallography Open Database"}, "values": {"static_permittivity": 11.9, "electronic_permittivity": 5.65, "ionic_permittivity": 6.2, "refractive_index": 2.38, "principal_refractive_indices": [2.338, 2.349, 2.443], "birefringence": 0.105, "reflectance_below_the_gap": 0.166, "electronic_polarisability_Å3_per_formula_unit": 20.0, "static_permittivity_tensor": [[11.5, 0, 0], [0, 12.3, 0], [0, 0, 11.7]], "electronic_permittivity_tensor": [[5.47, 0, 0], [0, 5.52, 0], [0, 0, 5.97]], "born_charges_e": [{"site": "Mn1", "mean": 2.4, "tensor": [[2.06, -0.51, 0.17], [-0.42, 2.45, -0.33], [0.09, -0.18, 2.68]]}, {"site": "Mn2", "mean": 2.68, "tensor": [[2.96, 0, 0.1], [0, 2.69, 0], [0.01, 0, 2.38]]}, {"site": "Si", "mean": 2.86, "tensor": [[2.33, 0, -0.07], [0, 2.54, 0], [-0.07, 0, 3.71]]}, {"site": "S1", "mean": -1.96, "tensor": [[-2.43, 0, 0], [0, -1.52, 0], [0.07, 0, -1.91]]}, {"site": "S2", "mean": -1.98, "tensor": [[-1.43, 0, -0.02], [0, -1.37, 0], [-0.02, 0, -3.15]]}, {"site": "S3", "mean": -2.0, "tensor": [[-1.74, 0.3, 0.06], [0.37, -2.4, 0.02], [-0.03, 0.07, -1.85]]}], "infrared_active_frequencies_cm-1": [67, 78, 89, 99, 102, 103, 116, 120, 124, 147, 167, 171, 172, 182, 187, 208, 211, 216, 216, 232, 239, 250, 255, 255, 265, 273, 307, 314, 393, 395, 483, 498, 525, 536, 546], "permittivity_that_each_adds": [0.06, 0.07, 0.01, 0.03, 0.01, 0.62, 0.01, 0.06, 0.26, 0.01, 0.03, 0.86, 1.17, 0.08, 1.25, 0.05, 0.03, 0.0, 0.0, 0.04, 0.32, 0.0, 0.17, 0.01, 0.01, 0.0, 0.23, 0.0, 0.0, 0.04, 0.26, 0.2, 0.0, 0.31, 0.0], "other_optical_frequencies_cm-1": [57, 72, 78, 80, 91, 110, 112, 120, 120, 124, 137, 146, 154, 154, 158, 166, 168, 169, 182, 184, 187, 187, 191, 195, 213, 221, 227, 234, 237, 242, 254, 260, 270, 270, 271, 317, 317, 396, 397, 483, 486, 487, 497, 498, 535, 542], "highest_polar_longitudinal_frequency_cm-1": 582}, "ground_state": {"method": "r²SCAN", "program": "dft", "energy_above_hull_meV_per_atom": 0, "magnetic_order": "antiferromagnetic"}, "notes_on_the_results": {"notes": ["Perturbation theory here doesn't take r²SCAN with spin, so the electronic permittivity is HSE06's, on the same structure. The field's k-mesh was a little too coarse. So HSE06's response is corrected by half of the change that PBEsol+U shows from that mesh to a converged one, since HSE06's electronic permittivity changed by about that share in our tests. Uncorrected, the mean electronic permittivity is 5.61.", "Of the 6.20 that the ions add to the mean permittivity, 1.25 comes from the vibration at 187 cm⁻¹ (kinetic energy 57% Mn and 37% S), 1.17 from that at 172 cm⁻¹ (68% Mn and 28% S) and 0.86 from that at 171 cm⁻¹ (61% Mn and 31% S). The lowest vibration that adds 0.1 or more is at 103 cm⁻¹ (74% Mn and 22% S), and adds 0.62. The polar vibrations' mean frequency, weighted by what each adds and taken over inverse squares, is 166 cm⁻¹. That leaves out those under 78 cm⁻¹, which together add only 0.06.", "The lowest optical vibration's kinetic energy is 56% Mn and 38% S, and the highest one's 65% Si and 34% S.", "Where the gap without exact exchange is narrow or closed, as it is here, HSE06's electronic permittivity can be far off.", "The structure's symmetry forbids piezoelectricity.", "For comparison, the crystal was relaxed again and calculated wholly in PBEsol, with a U of 3.9 eV on Mn. Its volume there is 0.6% larger. That gives a mean electronic permittivity of 6.36 and a static one of 11.9, with the lowest vibration at 52 cm⁻¹. That relaxation, and any run in PBEsol with phonons or Berry phases, count in this record's times, but not in its values.", "The remaining notes are on the crystal's structure and ground state.", "Without a U, the gap in r²SCAN of a compound with moments on an open d shell can be several times too narrow."]}, "run_times": {"this_property": ["r²SCAN finite-difference Γ-point phonons with their ground state (28 atoms, 48 k-points, spin-polarised): 41 min on 16 vCPUs (AMD EPYC).", "r²SCAN single point with Berry-phase polarisation, 26 runs (28 atoms, 105 k-points, spin-polarised): 3.5 to 16 min each on 16 vCPUs, summing to 3.0 h.", "HSE06 single point (28 atoms, 18 k-points, spin-polarised): 74 s on 16 vCPUs (AMD EPYC).", "HSE06 DFPT permittivity and Born charges with their ground state (28 atoms, 18 k-points, spin-polarised): 56 min on 32 vCPUs (AMD EPYC).", "PBEsol+U single point (28 atoms, 16 k-points, spin-polarised): 15 s on 4 vCPUs (Intel Xeon 6975P-C).", "PBEsol+U single point, 2 runs (28 atoms, 105 k-points, spin-polarised): 20 to 24 s each on 16 vCPUs (AMD EPYC).", "PBEsol+U single point with band energies, 3 runs (28 atoms, 105 k-points, spin-polarised): from 40 s (bands at 13 k-points) to 73 s (bands at 80 k-points) on 16 vCPUs (AMD EPYC), summing to 2.6 min.", "PBEsol+U single point with band energies (28 atoms, 105 k-points, bands at 13 k-points, spin-polarised): 94 s on 4 vCPUs (AMD EPYC 9R45).", "PBEsol+U DFPT permittivity and Born charges with their ground state (28 atoms, 18 k-points, spin-polarised): 4.7 min on 16 vCPUs (AMD EPYC).", "PBEsol+U DFPT permittivity and Born charges with their ground state (28 atoms, 36 k-points, 192-point k-mesh for the field's response in a reduced basis, spin-polarised): 6.5 min on 32 vCPUs (AMD EPYC).", "PBEsol+U relaxation (28 atoms, 16 k-points, spin-polarised, 5 steps): 51 s on 4 vCPUs (Intel Xeon).", "PBEsol+U DFPT Γ-point phonons, permittivity and Born charges with their ground state (28 atoms, 36 k-points, 192-point k-mesh for the field's response in a reduced basis, spin-polarised): 43 min on 32 vCPUs (AMD EPYC).", "Together these used 117 vCPU-hours."]}}